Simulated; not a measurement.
{"formula": "Ba3LaIr2O9", "space_group": "P6_3/mmc", "property": "magnetic ordering temperature, exchange couplings and magnons", "method": {"name": "r²SCAN linear response, with a classical Monte Carlo", "program": "The DFT code and UppASD 6.0.2"}, "notes": ["These values belong to the calculated collinear order, which may well not be the real one, and another order would have others.", "The spins are turned slightly, with all the electrons free to relax, and the energy is mapped on E = −Σ J e·e over pairs of unit vectors, so a positive J favours parallel spins.", "The Curie–Weiss temperature is much rougher than an ordering temperature, and can have the wrong sign where couplings compete.", "A coupling's neighbours are the number of such pairs that an atom of its first site has, on average.", "The values leave out spin–orbit coupling.", "The remaining notes are on the crystal's structure and ground state.", "Without a U, r²SCAN can turn an insulating oxide or halide with moments into a metal.", "r²SCAN can give a metal moments that are too large, or that the real one lacks, and can choose the wrong order."], "caution": "Some of these results are doubtful; see the notes after them.", "structure": {"cell": {"a": 5.953, "c": 15.066}, "sites": [["Ba", "2b", 0, 0, 0.25], ["Ba", "4f", "1/3", "2/3", 0.1046], ["La", "2a", 0, 0, 0], ["Ir", "4f", "1/3", "2/3", 0.668], ["O", "6h", 0.5078, 0.0156, 0.25], ["O", "12k", 0.1791, 0.3582, 0.5942]], "relaxed_in": "r²SCAN", "starting_structure": "a calculated one from the Materials Project"}, "values": {"curie_temperature_K": 35, "mean_field_temperature_K": 50, "curie_weiss_temperature_K": 50, "model_keeps_the_order": true, "magnon_bandwidth_meV": 82, "mean_spins_with_what_they_induce_μB": {"Ir": 0.46}, "chief_couplings": [{"pair": "Ir–Ir", "distance_Å": 2.47, "neighbours": 1, "J_meV": 1.2}, {"pair": "Ir–Ir", "distance_Å": 5.95, "neighbours": 6, "J_meV": 1.37}, {"pair": "Ir–Ir", "distance_Å": 6.12, "neighbours": 3, "J_meV": 1.73}, {"pair": "Ir–Ir", "distance_Å": 6.44, "neighbours": 6, "J_meV": 0.28}, {"pair": "Ir–Ir", "distance_Å": 8.54, "neighbours": 3, "J_meV": -0.42}, {"pair": "Ir–Ir", "distance_Å": 10.2, "neighbours": 6, "J_meV": -0.15}]}, "ground_state": {"method": "r²SCAN", "program": "dft", "energy_above_hull_meV_per_atom": 0, "magnetic_order": "ferromagnetic", "kind_of_order_is_decided_in_this_method": false}, "notes_on_the_results": {"notes": ["No d or f shell in it has a moment of over 0.25 μB, so the model takes the atoms with the largest moments for its spins. Such moments needn't act as rigid spins, so its temperatures may be far off.", "An oxide or a halide without a gap is often a false metal, whose couplings can be far from the real crystal's.", "In this calculation it is a metal.", "All of one atom's couplings add up to: Ir +12.9 meV. The model fades them out between 12 and 24 Å, and each sum is of the faded ones, though the chief couplings are given whole.", "In the model this order is stable against every small turn, so no spiral, canting or other order lies lower.", "Moments this small change their size as they turn, which the model leaves out, so the temperatures may be wrong by a factor of two or more.", "The magnons are from linear spin-wave theory without anisotropy, and the stiffness D of ħω = Dq² is 183 meV Å², the geometric mean of three principal values that run from 110 to 240. That is an exchange stiffness A of 0.29 pJ/m. But the long waves depend too much on distant couplings for that to be given as a value. The higher magnons would be broadened by the electrons' spin flips. The model holds these small moments at a fixed size, so its magnons may be far off.", "The response is on a k-mesh of 324 points, with a smearing of 0.1 eV.", "A metal's distant couplings converge slowly. In our test on 142 metals of up to 16 atoms, by the force theorem, a k-mesh 1.5 times as fine, with the couplings faded out by 36 Å, changed the mean-field temperature by a median 1%. It changed those stiffnesses and magnon speeds that we would give as values by a median 3%, and one in ten by over 14%, and it reversed the order's stability against small turns in 9 of the metals.", "The remaining notes are on the crystal's structure and ground state.", "The magnetic order is undecided, since the lowest states are too close to rank with confidence."]}, "run_times": {"this_property": ["r²SCAN single point (30 atoms, 50 k-points, spin-polarised, light settings): 43 s on 4 vCPUs (Intel Xeon).", "r²SCAN single point with exchange couplings (30 atoms, 324 k-points, spin-polarised): 11 min on 16 vCPUs (Intel Xeon).", "UppASD, classical Heisenberg Monte Carlo temperature scan with the model's ground state and spin waves (4 spins and 1,006 couplings per cell, supercells of some thousands of spins): 4.6 min on 2 vCPUs (Intel Xeon).", "Together these used 3.0 vCPU-hours."]}}